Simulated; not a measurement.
{"formula": "CaTa4Se8", "space_group": "R-3m", "property": "plasma frequency and Fermi velocity", "method": {"name": "r²SCAN", "program": "The DFT code and BoltzTraP2 26.3.1", "known_error": "In our tests on 28 metals, its plasma frequencies missed the measured ones by 13% in the median and were mostly too high, most of all in the magnets Fe and FeSn, at 1.7 and 2.6 times the measured."}, "notes": ["BoltzTraP2 interpolated the bands from 512 irreducible k-points. The sums over the Fermi surface are at 300 K, without spin–orbit coupling. The plasma frequency is Drude's, unscreened. All electrons are taken to have one mean free path λ, which isn't calculated. Correlations that make electrons heavier are left out."], "values": {"plasma_frequency_eV": 3.28, "rms_fermi_velocity_1e5_m_per_s": 4.34, "resistivity_times_mean_free_path_1e-16_ohm_m2": 22.6, "lowest_plasma_frequency_eV": 1.08, "highest_plasma_frequency_eV": 3.94, "resistivity_times_mean_free_path_along_best_axis_1e-16_ohm_m2": 16.1, "resistivity_times_mean_free_path_along_worst_axis_1e-16_ohm_m2": 123}, "structure": {"cell": {"a": 7.047, "c": 21.794}, "sites": [["Ca", "3a", 0, 0, 0], ["Ta", "3b", 0, 0, 0.5], ["Ta", "9d", 0.5, 0, 0.5], ["Se", "6c", 0, 0, 0.2413], ["Se", "18h", 0.1639, 0.8361, 0.5751]], "relaxed_in": "r²SCAN", "starting_structure": "a calculated one from the Alexandria database"}, "ground_state": {"method": "r²SCAN", "program": "dft", "energy_above_hull_meV_per_atom": 105, "magnetic_order": "none"}, "notes_on_the_results": {"notes": ["The plasma frequency is 3.94 eV in the ab plane and 1.08 along c, with a root mean square of 3.28. On their own k-mesh, these sums have 0.52 states per eV and atom at the Fermi level.", "The resistivity times λ is 16.1 × 10⁻¹⁶ Ω m² in the ab plane and 123 along c, with a harmonic mean of 22.6."]}, "run_times": {"this_property": ["r²SCAN single point with band energies, 7 runs (13 atoms, 196 k-points): from 11 s (bands at 32 k-points) to 79 s (bands at 512 k-points) on 16 vCPUs (Intel Xeon), summing to 5.1 min.", "BoltzTraP2, band interpolation and Boltzmann transport, 4 runs (13 atoms, 6 bands): from 3 s (32 irreducible k-points) to 4 s (512 irreducible k-points) on 4 vCPUs (AMD EPYC), summing to 13 s.", "Together these used 83 vCPU-minutes."]}}